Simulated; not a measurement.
{"formula": "Ti3GeO7", "space_group": "P2_1/m", "property": "band gap under pressure", "method": {"name": "r²SCAN+U (U = 1.4 eV on Ti), from cells of slightly less and more volume with the shape and atoms relaxed, at 0 K", "program": "dft", "known_error": "In our tests of r²SCAN on nine mostly stiff crystals without moments, the gap's dE/d ln V was on average 1.0 eV from the measured one and its dE/dP 7 meV per GPa, though a soft crystal's error per GPa can be many times that."}, "notes": ["The remaining notes are on the crystal's structure and ground state.", "In our tests on oxides, the gap in r²SCAN with a U missed measured ones by 0.5 eV on average, and was about as often too wide as too narrow."], "caution": "Some of these results are doubtful; see the notes after them.", "values": {"gap_slope_with_pressure_meV_per_GPa": null, "gap_slope_with_log_volume_eV": null, "least_direct_gap_slope_with_log_volume_eV": 0.65, "hydrostatic_bulk_modulus_GPa": 147}, "structure": {"cell": {"a": 6.537, "b": 3.753, "c": 10.677, "beta": 96.82}, "sites": [["Ti", "2e", 0.0502, 0.25, 0.3936], ["Ti", "2e", 0.193, 0.25, 0.0642], ["Ti", "2e", 0.7417, 0.25, 0.1603], ["Ge", "2e", 0.4714, 0.25, 0.6206], ["O", "2e", 0.0639, 0.25, 0.2171], ["O", "2e", 0.2438, 0.25, 0.8803], ["O", "2e", 0.3475, 0.25, 0.4555], ["O", "2e", 0.4539, 0.25, 0.1275], ["O", "2e", 0.7451, 0.25, 0.334], ["O", "2e", 0.8565, 0.25, 0.9827], ["O", "2e", 0.9681, 0.25, 0.5738]], "relaxed_in": "r²SCAN+U (U = 1.4 eV on Ti)", "starting_structure": "a guess, made by putting other elements into another crystal's structure, and relaxing or resizing it with learned potentials"}, "ground_state": {"method": "r²SCAN+U", "program": "dft", "energy_above_hull_meV_per_atom": 83, "band_gap_eV": 2.21, "magnetic_order": "none"}, "notes_on_the_results": {"notes": ["With 2% less and more volume (steps of 0.02 in ln V), and the shape and atoms relaxed, the pressure changes by +3.12 and −2.76 GPa, which is a bulk modulus of 147 GPa. Each 1% of volume changes a by 0.45%, b by 0.20% and c by 0.36%, and the angles too.", "The r²SCAN+U gap changes by −24 meV when squeezed and by +38 meV when stretched. Those make no single slope. The squeezed side alone gives a dE/d ln V of 1.21 eV and the stretched side 1.91, and neither counts as a result.", "The least direct gap changes by −17 meV when squeezed and by +9 meV when stretched, so its dE/d ln V is 0.65 eV and its dE/dP is −4.4 meV per GPa. The two sides differ, so that slope is rough.", "A small strain leads to a lower energy, so the structure may be unstable, and these results are for it with its symmetry kept.", "A slope of under 1 eV in the volume is within the method's error, so even its sign is unsure."]}, "run_times": {"this_property": ["r²SCAN+U relaxation in a fixed cell, 9 runs (22 atoms, 150 k-points): from 27 s (5 steps) to 48 s (10 steps) on 16 vCPUs (AMD EPYC), summing to 5.9 min.", "r²SCAN+U single point with band energies, 3 runs (22 atoms, 150 k-points, bands at 46 k-points): 11 to 16 s each on 16 vCPUs (AMD EPYC), summing to 39 s.", "Together these used 1.7 vCPU-hours."]}}